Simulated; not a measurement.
{"formula": "CaYAgAu", "space_group": "F-43m", "property": "plasma frequency and Fermi velocity", "method": {"name": "r²SCAN", "program": "The DFT code and BoltzTraP2 26.3.1", "known_error": "In our tests on 28 metals, its plasma frequencies missed the measured ones by 13% in the median and were mostly too high, most of all in the magnets Fe and FeSn, at 1.7 and 2.6 times the measured."}, "notes": ["BoltzTraP2 interpolated the bands from 84 irreducible k-points. The sums over the Fermi surface are at 300 K, without spin–orbit coupling. The plasma frequency is Drude's, unscreened. All electrons are taken to have one mean free path λ, which isn't calculated. Correlations that make electrons heavier are left out."], "structure": {"cell": {"a": 7.207}, "sites": [["Ca", "4a", 0, 0, 0], ["Y", "4b", 0.5, 0.5, 0.5], ["Ag", "4c", 0.25, 0.25, 0.25], ["Au", "4d", 0.75, 0.75, 0.75]], "relaxed_in": "r²SCAN", "starting_structure": "a calculated one from the Alexandria database"}, "values": {"plasma_frequency_eV": 5.64, "rms_fermi_velocity_1e5_m_per_s": 6.44, "resistivity_times_mean_free_path_1e-16_ohm_m2": 10.5}, "ground_state": {"method": "r²SCAN", "program": "dft", "energy_above_hull_meV_per_atom": 50, "magnetic_order": "none"}, "notes_on_the_results": {"notes": ["On their own k-mesh, these sums have 0.69 states per eV and atom at the Fermi level."]}, "run_times": {"this_property": ["r²SCAN single point with band energies, 3 runs (4 atoms, 8×8×8 k-mesh): from 8 s (bands at 35 k-points) to 19 s (bands at 320 k-points) on 4 vCPUs (AMD EPYC), summing to 37 s.", "BoltzTraP2, band interpolation and Boltzmann transport, 2 runs (4 atoms, 3 bands): 9 s (35 irreducible k-points) and 9 s (84 irreducible k-points) on 4 vCPUs (Intel Xeon).", "Together these used 3.7 vCPU-minutes."]}}